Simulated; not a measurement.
{"formula": "BeZnSi2P4", "space_group": "I-4", "property": "point defect", "of": {"defect": "interstitial H"}, "method": {"name": "r²SCAN supercell at one k-point, searched from several starting structures in PBEsol, corrected for its size, and set against HSE06's band edges", "program": "VASP 6.6.1, with our DFT code for the band edges and the permittivity, and pydefect 0.10.1 for the correction", "known_error": "Hydrogen's levels were 0.07 eV from measured ones on average in eight semiconductors; formation energies were 0.5 eV off for Schottky and Frenkel pairs, nearly all in halides, and a like calculation of neutral oxygen vacancies was 0.8 eV off."}, "notes": ["Charges from +1 to −1 were calculated, in a supercell of 48 atoms whose images lie 9.8 Å apart. There, at one mean-value k-point, away from Γ, VASP relaxed ten defect structures with PBEsol, and then, with r²SCAN, the best at each charge that the defect held. A relaxation stops, often at its first step in the second functional, once it is predicted to gain under 4 meV more in the first or 8 meV in the second, and that gain is counted. One that runs out of steps may have up to 50 meV left. The size correction (after Kumagai and Oba) uses a static permittivity of 10.5 to 10.8 by axis.", "H₂ is taken as no richer than at 1000 K and 1 bar, and all else is at 0 K.", "Only its likeliest places were calculated, so a lower one may have been missed. Only the nearest neighbours are listed, so longer bonds may be left out.", "The remaining notes are on the crystal's structure and ground state.", "The gap in r²SCAN is typically 20 to 30% too narrow, by our tests."], "values": {"host_band_gap_eV": 1.97, "stable_charges": [1, -1], "transition_levels": [{"charges": "+1/-1", "above_valence_band_eV": 1.35, "below_conduction_band_eV": 0.61}], "formation_energy_with_fermi_level_at_valence_band_top_eV": {"+1": 0.79, "-1": 3.5}, "formation_energy_with_fermi_level_in_mid_gap_eV": 1.77, "growth_for_these_energies": {"favours_the_defect": "most", "chemical_potentials_from_elements_at_0_K_eV": {"H": -0.71}, "in_equilibrium_with": ["H₂ gas at 1000 K and 1 bar"]}}, "structure": {"cell": {"a": 5.242, "c": 10.356}, "sites": [["Be", "2a", 0, 0, 0], ["Zn", "2c", 0, 0.5, 0.25], ["Si", "2b", 0, 0, 0.5], ["Si", "2d", 0, 0.5, 0.75], ["P", "8g", 0.2372, 0.2519, 0.8803]], "relaxed_in": "r²SCAN", "starting_structure": "a calculated one from the Open Quantum Materials Database"}, "ground_state": {"method": "r²SCAN", "program": "our DFT code", "energy_above_hull_meV_per_atom": 10, "magnetic_order": "none"}, "notes_on_the_results": {"notes": ["Aligned by the mean electrostatic potential, HSE06's valence-band top lies 0.33 eV below r²SCAN's, and its conduction-band bottom 0.07 eV above r²SCAN's, whose gap is 1.58 eV with the supercell's settings. Unless it is said below, a deep level stays put while those edges move, so its depth changes by that edge's shift.", "The level (+1/−1) takes more than one electron at once (negative U), and there the charge 0 lies 0.56 eV higher by a hydrogen-like estimate.", "At a charge of +1, it has 1 P at 1.40 Å. At a charge of −1, it has 1 Si at 1.59 Å."]}, "run_times": {"this_property": ["Our DFT code, r²SCAN single point (8 atoms, 75 k-points): 6 s on 4 vCPUs (AMD EPYC).", "Our DFT code, HSE06 single point with band energies (8 atoms, 75 k-points, bands at 4 k-points): 61 s on 16 vCPUs (AMD EPYC).", "Our DFT code, r²SCAN single point with band energies (8 atoms, 128 k-points, bands at 4 k-points): 9 s on 4 vCPUs (AMD EPYC).", "Our DFT code, r²SCAN DFPT Γ-point phonons, permittivity and Born charges with their ground state (8 atoms, 5×5×5 k-mesh, further k-points of its own for the field's response): 15 s on 16 vCPUs (AMD EPYC).", "pydefect, finite-size charge corrections, 10 runs: 3 s each on 4 vCPUs (AMD EPYC), summing to 30 s.", "Its runs, timed or not, include those on the perfect crystal, and any on an element, but not those behind its hull of competing phases."]}}